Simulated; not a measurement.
{"formula": "Eu2O2(SO4)", "space_group": "C2/c", "property": "relaxed structure and ground state", "method": {"name": "LDA", "program": "dft", "in_general": "The crystal is relaxed with density functional theory in a plane-wave PAW code, using LDA, the local density approximation, with spin. DFT starts from a learned potential's guess (PET-MAD or PET-OMat) where that lies near the starting structure, and from the starting structure too where the guess goes far. A few collinear magnetic orders are tried wherever a moment survives, and the relaxation keeps the starting symmetry unless such an order lowers it. All this is at 0 K, for perfectly ordered crystals, without zero-point energy, spin–orbit coupling, a Hubbard U or long-range dispersion forces.", "caveats": ["The ground state's runs didn't search the filling of the open d or f shell, so a state of lower energy, perhaps with a gap, may have been missed.", "Its PAW files were made for PBE, and in tests two programs' LDA formation energies typically differed by 0.01 eV per atom, and by 0.02 in oxides."]}, "caution": "Some of these results are doubtful; see the notes after them.", "values": {"volume_Å3_per_atom": 11.76, "density_g_per_cm3": 6.77, "formation_energy_eV_per_atom": -2.764, "band_gap_eV": 0.0, "magnetic_order": "ferromagnetic", "net_spin_moment_μB_per_formula_unit": 12.0, "largest_atomic_spin_moment_μB": 5.95}, "structure": {"cell": {"a": 13.382, "b": 4.149, "c": 8.01, "beta": 107.76}, "sites": [["Eu", "8f", 0.1698, 0.0096, 0.0845], ["S", "4e", 0, 0.4484, 0.25], ["O", "8f", 0.0011, 0.2371, 0.4001], ["O", "8f", 0.0952, 0.3514, 0.7968], ["O", "8f", 0.2442, 0.4814, 0.622]], "relaxed_in": "LDA", "starting_structure": "a measured one from the Crystallography Open Database", "before_relaxation": {"space_group": "C2/c", "cell": {"a": 13.67, "b": 4.193, "c": 8.139, "beta": 107.46}, "sites": [["Eu", "8f", 0.1698, 0.0046, 0.0847], ["S", "4e", 0, 0.4598, 0.25], ["O", "8f", 0.0003, 0.2309, 0.3951], ["O", "8f", 0.0925, 0.3553, 0.7958], ["O", "8f", 0.2461, 0.4889, 0.6237]]}}, "measured": ["Measured at an unlisted temperature: a = 13.670 Å, b = 4.193 Å, c = 8.139 Å and β = 107.46° (Zeitschrift für anorganische und allgemeine Chemie 628, 2171, 2002; COD 1531329). The relaxed volume is 4.8% smaller. In the measured cell, the relaxed fractional coordinates put every atom within 0.05 Å of its measured place."], "notes_on_the_results": {"notes": ["Relaxed Eu₂O₂(SO₄): space group C2/c, 18 atoms in the primitive cell, 11.76 Å³ per atom, 6.77 g/cm³", "Neighbours: Eu has 8 O at 2.25 to 2.68 Å [1 more O at 3.05 Å]. S has 4 O (2 at 1.47 and 2 at 1.48 Å). O1 has 1 S at 1.48 Å and 2 Eu at 2.51 Å. O2 has 1 S at 1.47 Å and 2 Eu at 2.63 and 2.68 Å. O3 has 4 Eu at 2.25 to 2.31 Å. The shortest Eu–Eu distance is 3.49 Å.", "Formation energy: −2.764 eV per atom, from bcc Eu (space group Im-3m, antiferromagnetic in LDA), orthorhombic S₈ (space group Fddd) and O₂ molecules.", "A moment of about 6 μB marks Eu as trivalent, or nearly so. The real trivalent ion has no moment in its ground state, since its orbital moment, which is left out here, cancels its spin. Functionals also tend to put its one empty majority-spin 4f level too low, which can make a gap far too narrow.", "Magnetism: undecided, since the lowest states are too close to rank with confidence. One has opposed spins and no net moment, and the results here are for another, which is ferromagnetic, with a net moment of 12.00 μB per formula unit (μ₀M = 1.321 T). The moments within atomic spheres, whose radii are about 0.4 of each atom's shortest bond and so grow with it, are Eu 5.95, O3 −0.20 μB.", "This is the lowest state found from 12 collinear starts. On the structure relaxed from parallel spins, rougher runs with fewer k-points give the states these energies in meV per Eu, by the share of Eu–Eu pairs that are opposed: parallel, 0; none at 3.49 Å, none at 3.53 Å and all at 4.33 Å, +1.8; half at 3.49 Å, half at 3.53 Å and half at 4.33 Å, +87; all at 3.49 Å, none at 3.53 Å and all at 4.33 Å, +100. With the full k-points, and relaxed only where that promised a gain, the best other state lies 1.8 meV per Eu higher. The list leaves out further states, from +100 up.", "Band gap (LDA): none, as the valence and conduction bands overlap, by at least 0.11 eV. The density of states at the Fermi level, averaged over about 0.1 eV, is 1.07 per eV per atom. Its spin polarisation is 100%, in favour of the majority spin. It is a half-metal: the minority spin has a gap of 4.98 eV, with the Fermi level 1.39 eV above the gap's lower edge. But LDA puts europium's filled 4f states too high, which often closes a gap, and makes what is said of the two spins unreliable. The electrons here nearly fill whole bands, so the real crystal may well be a semiconductor."], "on_the_method": {"caveats": ["A moment of about 6 μB marks Eu as trivalent, or nearly so. The real trivalent ion has no moment in its ground state, since its orbital moment, which is left out here, cancels its spin. Functionals also tend to put its one empty majority-spin 4f level too low, which can make a gap far too narrow.", "The density of states at the Fermi level, averaged over about 0.1 eV, is 1.07 per eV per atom. Its spin polarisation is 100%, in favour of the majority spin. It is a half-metal: the minority spin has a gap of 4.98 eV, with the Fermi level 1.39 eV above the gap's lower edge. But LDA puts europium's filled 4f states too high, which often closes a gap, and makes what is said of the two spins unreliable."]}}, "run_times": {"this_calculation": ["LDA single point, 6 runs (18 atoms, spin-polarised): from 10 s (60 k-points) to 21 s (108 k-points, light settings) on 4 vCPUs (AMD EPYC), summing to 90 s.", "LDA single point, 12 runs (spin-polarised): from 8 s (36 atoms, 60 k-points, light settings) to 89 s (36 atoms, 240 k-points) on 16 vCPUs, summing to 4.4 min.", "LDA relaxation (18 atoms, 200 k-points, spin-polarised, 7 steps): 15 s on 16 vCPUs (AMD EPYC).", "LDA single point with band energies, 2 runs (18 atoms, 480 k-points, spin-polarised): 52 s (bands at 28 k-points) and 60 s (bands at 282 k-points) on 16 vCPUs (Intel Xeon).", "Together these used 1.8 vCPU-hours."]}}